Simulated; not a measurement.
{"formula": "Ba2PdAg3", "space_group": "Fmmm", "property": "relaxed structure and formation energy", "method": {"name": "r²SCAN", "program": "dft", "known_error": "On alloys and other crystals with few anions or none in our tests, it missed measured formation enthalpies by 0.05 eV per atom and volumes by 1.5% on average. Its competing phases and elements may have used any of our builds. Put on one zero, their energies agreed within 0.13 meV per atom in nine of ten, but about one magnetic run in fifty ended in another state."}, "notes": ["A learned potential took the relaxation's first steps, and DFT finished it. No distortion of lower symmetry was looked for, except any that an order of spins or orbitals brings, so the crystal may be unstable against one.", "The hull is built from a list of measured and predicted phases of these elements, in the same method. Most of those were relaxed by a learned potential and then loosely by DFT, which in a few left the potential's cell as it was.", "In our tests the cohesive energies of 22 transition metals missed by 0.4 eV per atom on average, and a compound carries its elements' errors in proportion.", "The states at the Fermi level are averaged over about 0.1 eV.", "A label such as Ba1 counts that element's sites, in the structure's order.", "The formation energy is relative to bcc Ba, fcc Pd (ferromagnetic in r²SCAN, unlike the real metal; the moments lower that metal by about 10 meV per Pd atom) and fcc Ag.", "Our list of phases has no other structure of this formula, so none was compared."], "structure": {"cell": {"a": 8.77, "b": 9.558, "c": 16.444}, "sites": [["Ba", "8f", 0.25, 0.25, 0.25], ["Ba", "8g", 0.2454, 0, 0], ["Pd", "8i", 0, 0, 0.1649], ["Ag", "8i", 0, 0, 0.331], ["Ag", "16m", 0, 0.2491, 0.0842]], "relaxed_in": "r²SCAN", "before_relaxation": {"source": "a calculated one from the Alexandria database", "space_group": "Fmmm", "cell": {"a": 8.773, "b": 9.705, "c": 16.681}, "sites": [["Ba", "8f", 0.25, 0.25, 0.25], ["Ba", "8g", 0.2453, 0, 0], ["Pd", "8i", 0, 0, 0.1649], ["Ag", "8i", 0, 0, 0.3311], ["Ag", "16m", 0, 0.2489, 0.0843]]}}, "values": {"formation_energy_eV_per_atom": -0.356, "energy_above_hull_meV_per_atom": 24, "cohesive_energy_eV_per_atom": 3.15, "band_gap_eV": 0.0, "states_at_fermi_level_per_eV_per_atom": 0.38, "unenhanced_sommerfeld_coefficient_mJ_per_K2_per_mol_of_atoms": 0.9, "density_g_per_cm3": 6.79, "volume_Å3_per_atom": 28.71, "magnetic_order": "none", "dimensions_of_bonding": 3, "is_polar": false, "nearest_neighbours_Å": {"Pd–Ag": 2.73, "Ba–Pd": 3.46, "Ba–Ag": 3.5}, "neighbours": {"Ba1": "8 Ag (4 at 3.50 and 4 at 3.51 Å) and 4 Pd at 3.53 Å", "Ba2": "2 Pd at 3.46 Å and 10 Ag (4 at 3.50, 4 at 3.56 and 2 at 3.57 Å)", "Pd": "3 Ag at 2.73 Å and 6 Ba (2 at 3.46 and 4 at 3.53 Å)", "Ag1": "1 Pd at 2.73 Å, 2 Ag at 2.77 Å and 6 Ba (4 at 3.51 and 2 at 3.57 Å)", "Ag2": "1 Pd at 2.73 Å, 2 Ag at 2.77 Å and 6 Ba (4 at 3.50 and 2 at 3.56 Å)"}, "lowest_mixture_of_other_formulas": [{"formula": "BaAg2", "space_group": "P6/mmm", "share_of_atoms": 0.75, "formation_energy_eV_per_atom": -0.291, "structure_is_from": "the Materials Project"}, {"formula": "BaPd2", "space_group": "Fd-3m", "share_of_atoms": 0.25, "formation_energy_eV_per_atom": -0.648, "structure_is_from": "the Materials Project"}], "energy_above_that_mixture_meV_per_atom": 24}, "notes_on_the_results": {"notes": ["The BaAg₂ in the mixture lies 7 meV per atom below a measured form, which is in space group Imma (COD 2009180).", "The relaxed crystal is itself among the listed phases, one from Alexandria.", "No lower state came from starting with parallel spins."]}, "run_times": {"relaxation_and_ground_state": ["The learned potential PET-MAD, first guess at the structure, which DFT may not use (12 atoms): 11 s on 4 vCPUs (Intel Xeon).", "r²SCAN single point, 2 runs (12 atoms): 14 s (135 k-points, light settings) and 18 s (32 k-points, spin-polarised) on 4 vCPUs (AMD EPYC).", "r²SCAN single point, 3 runs (12 atoms): from 10 s (135 k-points, spin-polarised, light settings) to 16 s (252 k-points) on 16 vCPUs (AMD EPYC), summing to 38 s.", "r²SCAN relaxation, 2 runs (12 atoms): 22 s (128 k-points, 5 steps) and 22 s (252 k-points, 4 steps) on 16 vCPUs (AMD EPYC).", "r²SCAN single point with band energies (12 atoms, 128 k-points, bands at 110 k-points): 18 s on 16 vCPUs (AMD EPYC).", "Together these used 30 vCPU-minutes."]}}